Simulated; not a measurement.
{"formula": "LaTiO2N", "space_group": "P1", "property": "refractive index and optical absorption", "method": {"name": "r²SCAN by independent particles, moved to HSE06's gap, without excitons, local fields, phonons or spin–orbit coupling", "program": "dft", "known_error": "In our tests on 54 crystals with direct gaps over 1.2 eV, it missed the refractive index measured below the gap by 3% on average, while Abbe numbers were about a quarter too high, and absorption near the edge was often only half the measured."}, "notes": ["The onsets share the error of HSE06's gap. In our tests on 150 semiconductors to which it gave 1 to 4 eV, HSE06 missed the measured gap by 0.3 eV on average, and was up to about 1 eV too narrow in ionic ones.", "Coordinates of k are in the reciprocal axes of the conventional cell."], "caution": "Some of these results are doubtful; see the notes after them.", "structure": {"cell": {"a": 5.589, "b": 5.604, "c": 7.863, "alpha": 89.87, "beta": 89.88, "gamma": 88.98}, "sites": [["La", "1a", 0, 0, 0], ["La", "1a", 0.0037, 0.9974, 0.4745], ["La", "1a", 0.495, 0.4955, 0.4725], ["La", "1a", 0.4972, 0.4913, 0.0036], ["Ti", "1a", -0.0016, 0.5002, 0.7458], ["Ti", "1a", 0.5023, 0.9956, 0.7341], ["Ti", "1a", 0.5106, 0.9865, 0.2393], ["Ti", "1a", 0.9926, 0.5045, 0.2356], ["O", "1a", 0.0514, 0.4282, 0.4814], ["O", "1a", 0.2447, 0.757, 0.7124], ["O", "1a", 0.2471, 0.229, 0.183], ["O", "1a", 0.2711, 0.2499, 0.7762], ["O", "1a", 0.4622, 0.0512, 0.4854], ["O", "1a", 0.5413, 0.9355, 0.9708], ["O", "1a", 0.7419, 0.7328, 0.6766], ["O", "1a", 0.7669, 0.2232, 0.7341], ["N", "1a", 0.2648, 0.7326, 0.2385], ["N", "1a", 0.743, 0.2484, 0.2198], ["N", "1a", 0.7603, 0.7512, 0.279], ["N", "1a", 0.9696, 0.5432, 0.9729]], "relaxed_in": "r²SCAN", "starting_structure": "a calculated one from the Alexandria database"}, "values": {"refractive_index_at_long_wavelengths": 2.66, "electronic_permittivity": 7.07, "refractive_index_at_589_nm": 3.08, "refractive_index_at_589_nm_by_polarisation": {"nearly perpendicular to the ab plane": 2.86, "at 25° from b": 3.13, "at 26° from a": 3.24}, "birefringence_at_long_wavelengths": 0.159, "birefringence_at_589_nm": 0.378, "abbe_number": null, "onset_of_direct_absorption_at_1_per_μm_eV": 2.07, "onset_above_band_gap_eV": 0.56, "onset_of_direct_absorption_at_10_per_μm_eV": 2.81, "direct_absorption_at_589_nm_per_μm": 2.9, "efficiency_of_an_ideal_solar_cell_0.5_μm_thick_by_direct_absorption_percent": 15.1}, "ground_state": {"method": "r²SCAN", "program": "dft", "energy_above_hull_meV_per_atom": 28, "magnetic_order": "none"}, "notes_on_the_results": {"notes": ["Every transition is moved up by 0.82 eV, which makes the least direct gap 1.51 eV, as in HSE06. That is also its band gap.", "The transition across r²SCAN's least direct gap, at the zone-boundary point k = (0, 0, 0.5), is forbidden or nearly so: its Kane energy 2|p|²/m is under 0.01 eV. The first transition at that point whose mean Kane energy is 1 eV or more lies 1.33 eV higher.", "Direct absorption that is under 1 per μm, but can still matter in a thick piece, begins at the least direct gap of 1.51 eV.", "The polarisations' onsets lie close together: their spread, from where one reaches 1 per μm to where all do, is 0.07 eV.", "Up to 9 eV, the mean ε₂, smoothed by 0.1 eV, has a peak of 7.1 at 5.8 eV.", "Light of 589 nm lies above the direct gap, so the index there is the real part of a complex one, which we haven't tested and which can change fast with the wavelength. The mean index rises by 0.1148 from 656 to 486 nm, for an Abbe number of 18.1, which doesn't count, since the crystal absorbs at or near those wavelengths.", "Sunlight (AM1.5G) offers 28.7 mA/cm² above the band gap of 1.51 eV, of which a film 500 nm thick on a mirror, with no reflection at its front, absorbs 13.8. With only the radiative loss of a perfect absorber with that gap, a film's efficiency would be 15.1%. That is as uncertain as the absorption near the edge.", "The shift exceeds the gap that it corrects, so the strength of the absorption near the edge is uncertain. r²SCAN misplaces the f levels of La, so the transitions from or to them are unreliable.", "The remaining notes are on the crystal's structure and ground state.", "The crystal lies 28 meV per atom above another structure of this formula, one from the Materials Project in space group I2_12_12_1.", "At its size, the gap in r²SCAN is typically 20 to 40% too narrow, by our tests, and can be under half the real one."]}, "run_times": {"this_property": ["HSE06 single point with band energies (20 atoms, 64 k-points, bands at 1 k-point): 54 s on 16 vCPUs (Intel Xeon).", "r²SCAN single point with independent-particle optics (20 atoms, 150 k-points, 75-point k-mesh for the optics, 204 bands, k·p interpolation between the k-points): 2.1 min on 16 vCPUs (Intel Xeon).", "r²SCAN single point with independent-particle optics (20 atoms, 150 k-points, 1 k-point for the optics, 94 empty bands): 1.8 min on 16 vCPUs (Intel Xeon).", "Together these used 77 vCPU-minutes."]}}